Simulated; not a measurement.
{"formula": "LaBS3", "space_group": "P2_1/m", "property": "refractive index and optical absorption", "method": {"name": "r²SCAN by independent particles, moved to HSE06's gap, without excitons, local fields, phonons or spin–orbit coupling", "program": "dft", "known_error": "In our tests on 54 crystals with direct gaps over 1.2 eV, it missed the refractive index measured below the gap by 3% on average, while Abbe numbers were about a quarter too high, and absorption near the edge was often only half the measured."}, "notes": ["Local fields, which are strong in a molecule or a molecular ion, would lower the index most along its bonds, and can halve the birefringence. r²SCAN misplaces the f levels of La, so the transitions from or to them are unreliable.", "The onsets share the error of HSE06's gap. In our tests on 150 semiconductors to which it gave 1 to 4 eV, HSE06 missed the measured gap by 0.3 eV on average, and was up to about 1 eV too narrow in ionic ones.", "Coordinates of k are in the reciprocal axes of the conventional cell.", "The remaining notes are on the crystal's structure and ground state.", "The gap in r²SCAN is typically 20 to 30% too narrow, by our tests."], "caution": "The crystal's structure or ground state is in some doubt; see the notes after the results.", "values": {"refractive_index_at_long_wavelengths": 2.42, "electronic_permittivity": 5.88, "refractive_index_at_589_nm": 2.58, "refractive_index_at_589_nm_by_polarisation": {"at 43° from c": 2.31, "at 24° from a": 2.67, "along b": 2.73}, "birefringence_at_long_wavelengths": 0.339, "birefringence_at_589_nm": 0.422, "abbe_number": null, "onset_of_direct_absorption_at_1_per_μm_eV": 2.89, "onset_above_band_gap_eV": 0.67, "onset_of_direct_absorption_at_10_per_μm_eV": 3.58, "direct_absorption_at_589_nm_per_μm": 0, "efficiency_of_an_ideal_solar_cell_0.5_μm_thick_by_direct_absorption_percent": 6.4}, "structure": {"cell": {"a": 5.377, "b": 6.184, "c": 7.007, "beta": 109.31}, "sites": [["La", "2e", 0.1521, 0.25, 0.2939], ["B", "2e", 0.2138, 0.25, 0.7609], ["S", "2e", 0.9316, 0.25, 0.8481], ["S", "4f", 0.3188, 0.505, 0.6889]], "relaxed_in": "r²SCAN", "starting_structure": "a calculated one from the Alexandria database"}, "ground_state": {"method": "r²SCAN", "program": "dft", "energy_above_hull_meV_per_atom": 66, "magnetic_order": "none"}, "notes_on_the_results": {"notes": ["Every transition is moved up by 0.52 eV, which makes the least direct gap 2.24 eV, as in HSE06. That is also its band gap, to within 0.02 eV.", "The transition across r²SCAN's least direct gap, at a point near k = (0.41, 0, −0.63), is weak: its Kane energy 2|p|²/m is 0.02 eV, as a mean over polarisations. The first transition at that point whose mean Kane energy is 1 eV or more lies 1.91 eV higher.", "Direct absorption that is under 1 per μm, but can still matter in a thick piece, begins at the least direct gap of 2.24 eV.", "Some polarisation reaches 1 per μm at 2.69 eV, and at 3.31 eV all of them do, a spread of 0.62 eV. The first polarisation lies along b and the last at 47° from c, 90° apart.", "Up to 9 eV, the mean ε₂, smoothed by 0.1 eV, has peaks of 7.1 at 5.1 eV and 7.3 at 7.0 eV.", "The mean index rises by 0.1436 from 656 to 486 nm, for an Abbe number of 11.0, which doesn't count, since the crystal absorbs at or near those wavelengths.", "Sunlight (AM1.5G) offers 10.2 mA/cm² above the band gap of 2.22 eV, of which a film 500 nm thick on a mirror, with no reflection at its front, absorbs 3.7. With only the radiative loss of a perfect absorber with that gap, a film's efficiency would be 6.4%.", "The remaining notes are on the crystal's structure and ground state.", "The crystal lies 66 meV per atom above another structure of this formula, one built by analogy with a form of PrBS₃, in space group Pna2_1."]}, "run_times": {"this_property": ["HSE06 single point with band energies (10 atoms, 48 k-points, bands at 5 k-points): 13 s on 16 vCPUs (AMD EPYC).", "r²SCAN single point with independent-particle optics (10 atoms, 72 k-points, 36-point k-mesh for the optics, 98 bands, k·p interpolation between the k-points): 38 s on 4 vCPUs (AMD EPYC).", "r²SCAN single point with independent-particle optics (10 atoms, 72 k-points, 1 k-point for the optics, 42 empty bands): 13 s on 4 vCPUs (AMD EPYC).", "Together these used 6.9 vCPU-minutes."]}}